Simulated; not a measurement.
{"formula": "V4Rh5In", "space_group": "P4/mmm", "property": "relaxed structure and formation energy", "method": {"name": "r²SCAN", "program": "dft", "known_error": "On magnetic metals in our tests, it missed measured formation enthalpies by 0.08 eV per atom and volumes by 2% on average. Its competing phases and elements may have used any of our builds. Put on one zero, their energies agreed within 0.13 meV per atom in nine of ten, but about one magnetic run in fifty ended in another state."}, "notes": ["A learned potential took the relaxation's first steps, and DFT finished it. No distortion of lower symmetry was looked for, except any that an order of spins or orbitals brings, so the crystal may be unstable against one.", "The hull is built from a list of measured and predicted phases of these elements, in the same method. Most of those were relaxed by a learned potential and then loosely by DFT, which in a few left the potential's cell as it was.", "In our tests the cohesive energies of 22 transition metals missed by 0.4 eV per atom on average, and a compound carries its elements' errors in proportion.", "The states at the Fermi level are averaged over about 0.1 eV.", "A label such as V1 counts that element's sites, in the structure's order.", "The formation energy is relative to bcc V, fcc Rh and tetragonal In.", "Our list of phases has no other structure of this formula, so none was compared.", "r²SCAN can give a metal moments that are too large, or that the real one lacks, and can choose the wrong order."], "caution": "Some of these results are doubtful; see the notes after them.", "values": {"formation_energy_eV_per_atom": -0.408, "energy_above_hull_meV_per_atom": 49, "cohesive_energy_eV_per_atom": 5.24, "band_gap_eV": 0.0, "states_at_fermi_level_per_eV_per_atom": 0.69, "unenhanced_sommerfeld_coefficient_mJ_per_K2_per_mol_of_atoms": 1.62, "density_g_per_cm3": 9.73, "volume_Å3_per_atom": 14.22, "magnetic_order": "antiferromagnetic", "kind_of_order_is_decided_in_this_method": false, "net_moment_μB_per_formula_unit": 0.0, "dimensions_of_bonding": 3, "is_polar": false, "nearest_neighbours_Å": {"V–Rh": 2.58, "In–In": 2.81}, "neighbours": {"V1": "8 Rh (4 at 2.64 and 4 at 2.66 Å) and 4 V at 2.81 Å [cuboctahedron]", "V2": "8 Rh (4 at 2.58 and 4 at 2.68 Å) and 4 V at 2.81 Å [cuboctahedron]", "Rh1": "8 V at 2.66 Å and 4 Rh at 2.81 Å [cuboctahedron]", "Rh2": "8 V (4 at 2.64 and 4 at 2.68 Å) and 4 Rh at 2.81 Å [cuboctahedron]", "Rh3": "4 V at 2.58 Å, 4 Rh at 2.81 Å and 4 In at 2.86 Å [cuboctahedron]", "In": "4 In at 2.81 Å and 8 Rh at 2.86 Å [cuboctahedron]"}, "shortest_distances_of_other_pairs_Å": {"V–In": 3.68}, "lowest_mixture_of_other_formulas": [{"formula": "VRh", "space_group": "Cmmm", "share_of_atoms": 0.8, "formation_energy_eV_per_atom": -0.442, "structure_is_from": "the Materials Project"}, {"formula": "RhIn", "space_group": "Pm-3m", "share_of_atoms": 0.2, "formation_energy_eV_per_atom": -0.515, "structure_is_from": "the Materials Project"}], "energy_above_that_mixture_meV_per_atom": 49}, "structure": {"cell": {"a": 2.815, "c": 17.939}, "sites": [["V", "2g", 0, 0, 0.0983], ["V", "2g", 0, 0, 0.2947], ["Rh", "1c", 0.5, 0.5, 0], ["Rh", "2h", 0.5, 0.5, 0.1948], ["Rh", "2h", 0.5, 0.5, 0.3859], ["In", "1b", 0, 0, 0.5]], "relaxed_in": "r²SCAN", "before_relaxation": {"source": "a calculated one from the Alexandria database", "space_group": "P4/mmm", "cell": {"a": 2.805, "c": 18.271}, "sites": [["V", "2g", 0, 0, 0.098], ["V", "2g", 0, 0, 0.2935], ["Rh", "1c", 0.5, 0.5, 0], ["Rh", "2h", 0.5, 0.5, 0.1951], ["Rh", "2h", 0.5, 0.5, 0.3859], ["In", "1b", 0, 0, 0.5]]}}, "notes_on_the_results": {"notes": ["The magnetic order is undecided, since the lowest states are too close to rank with confidence."]}, "run_times": {"relaxation_and_ground_state": ["The learned potential PET-OMat, first guess at the structure, which DFT may not use (10 atoms): 11 s on 4 vCPUs (AMD EPYC).", "r²SCAN single point, 12 runs: from 10 s (10 atoms, 64 k-points, spin-polarised) to 46 s (20 atoms, 121 k-points, spin-polarised, light settings) on 4 vCPUs, summing to 4.7 min.", "r²SCAN single point, 22 runs (spin-polarised): from 8 s (20 atoms, 162 k-points, light settings) to 3.0 min (40 atoms, 256 k-points) on 16 vCPUs (AMD EPYC), summing to 11 min.", "r²SCAN relaxation, 9 runs (spin-polarised): from 17 s (10 atoms, 676 k-points, 4 steps) to 1.8 min (40 atoms, 84 k-points, 5 steps) on 16 vCPUs (AMD EPYC), summing to 6.2 min.", "r²SCAN single point, 2 runs (20 atoms, 128 k-points, spin-polarised, light settings): 38 to 77 s each on 16 vCPUs (AMD EPYC).", "r²SCAN single point, 3 runs (20 atoms, 121 k-points, spin-polarised, light settings): 3.0 to 4.0 min each on 4 vCPUs (AMD EPYC), summing to 11 min.", "r²SCAN single point with band energies (10 atoms, 1,024 k-points, bands at 181 k-points, spin-polarised): 36 s on 16 vCPUs (AMD EPYC).", "Together these used 6.3 vCPU-hours."]}}